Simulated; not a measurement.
{"formula": "TiNb2V", "space_group": "P4/mmm", "property": "magnetic ground state among collinear orders", "method": {"name": "r²SCAN", "program": "dft", "known_error": "On metals of V to Ni other than oxides and halides in our tests, it told rightly whether a magnet has a net moment or is an antiferromagnet in 82 of 96, made strong magnets' net moments 14% too large on average, and gave moments to 13 of 22 that have no magnetic order. Its competing phases and elements may have used any of our builds. Put on one zero, their energies agreed within 0.13 meV per atom in nine of ten, but about one magnetic run in fifty ended in another state."}, "notes": ["The moments are spins alone, and a site's is that within a sphere whose radius is about 0.4 of its atom's shortest bond.", "Plain r²SCAN's moments in the antiferromagnetic metals that we tested were about right where the measured ones are large, but 1 to 2 μB too high where those are about 2 μB or less. Plain r²SCAN also gives moments, small or large, to many metals that have no magnetic order."], "caution": "Some of these results are doubtful; see the notes after them.", "values": {"magnetic_order": "antiferromagnetic", "kind_of_order_is_decided_in_this_method": true, "net_moment_μB_per_formula_unit": 0.0, "site_moments_μB": {"Ti": [0.87, -0.87], "V": [1.36, -1.36]}, "list_of_orders": [{"order": "the ground state's order (spins opposed in all of the Ti–Ti pairs at 3.22 Å)", "energy_meV_per_magnetic_atom": -44}, {"order": "parallel spins (0.4 μB on Ti)", "energy_meV_per_magnetic_atom": 0}, {"order": "spins opposed in half of the Ti–Ti pairs at 3.22 Å (0.4 μB on Ti and 0.9 μB on V)", "energy_meV_per_magnetic_atom": 10.3}]}, "structure": {"cell": {"a": 3.219, "c": 6.524}, "sites": [["Ti", "1a", 0, 0, 0], ["Nb", "2h", 0.5, 0.5, 0.2632], ["V", "1b", 0, 0, 0.5]], "relaxed_in": "r²SCAN", "starting_structure": "a calculated one from the Alexandria database"}, "ground_state": {"method": "r²SCAN", "program": "dft", "energy_above_hull_meV_per_atom": 73}, "notes_on_the_results": {"notes": ["By their coarse meshes of k-points, the list's energies can be several meV off.", "Spins are opposed in all of the Ti–Ti pairs at 3.22 Å and in all of the V–V pairs at 3.22 Å. The spins form alternating (112) layers, 1.9 Å apart.", "This is the lowest state found from 16 collinear starts. The list's distances and energies, per Ti or V atom, are from rougher runs with fewer k-points, on one structure close to the final one. With the two compared states relaxed and with the full k-points, this state lies 39 meV per Ti or V atom below parallel spins."]}}